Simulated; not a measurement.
{"case": "W in place of Ti at the interface of C49-TiSi₂(010) on Si₀.₅Ge₀.₅(001)", "method": "The results below are calculated by density functional theory, and not measured. Each follows the name of its functional. The learned potential PET-MAD relaxed 236 starting structures. From its lowest, r²SCAN in our DFT code (PAW, 500 eV, Gaussian smearing of 0.1 eV) relaxed 9 to 0.02 eV/Å on a shifted 3×3 k-mesh, and gave the listed sites' values on 5×5. The slab has a dipole correction. Its two ends are held, at the distance that PET-MAD's relaxation or else the clean cell gave, unless r²SCAN's stress across it was over 0.3 GPa and so reset that. HSE06, also in our DFT code, ran on the whole cell at r²SCAN's structures. Its value is its difference from r²SCAN on 3×3, added to r²SCAN's. Taking that on 2×2 instead moves the energies and shifts that are given by up to 0.02 eV. For 3 of HSE06's sites our DFT code warned that a state with a gap or unpaired electrons might lie lower, which wasn't pursued. Band edges are the bulk crystal's in the same functional, placed in the cell by the potential at its atoms. For the lower density, only each region's lowest site, and any undistorted rival of a distorted one, were relaxed again by r²SCAN in a wider cell, with spin where they had it and values on 3×3. The meshes leave a change of under about 0.03 eV between the densities unresolved. A site has spin only where a moment is given. Nothing has spin–orbit coupling.", "check_against_measurements": "This method failed its check against measurements: r²SCAN missed 14 segregation and partition energies at silicides and germanides by 0.46 eV (root mean square), against 0.28 eV for guessing zero, though nearly all of those rest on one study each and about half weren't at equilibrium. Its shifts at the lowest site missed 22 measured changes in the effective barrier, mostly at unknown densities of dopant, by 0.26 eV, against 0.29 eV for guessing no change, and had the right sign for only 11 of the 15 that were 0.1 eV or more. No measurement tested the segregation energy from the semiconductor's interior, which site is lowest, the barriers themselves, or any value in HSE06 or at the lower density.", "numerical_checks": "In 24 cases at contacts, r²SCAN single points in VASP came within 0.08 eV of our DFT code's for one segregation energy each and any shift, and a finer k-mesh moved those by up to 0.04 eV. A longer search found no lower site for that energy but for a form of Se in Si that only a dense sheet can take. A slab thinner by a fifth moved four dopants' energies at one contact by up to 0.07 eV from the semiconductor's interior and 0.13 eV from the metal's.", "limits": "This is one ordered interface at 0 K, with one dopant atom in each cell. It has no steps, dislocations, vacancies, clusters or second phases, which can dominate a real sample, and nothing tests whether so much of the dopant would dissolve.", "interface": "Calculated figures here are r²SCAN's, unless another method is named. C49-TiSi₂ (space group Cmcm, with a = 3.53, b = 13.52 and c = 3.57 Å before straining) is laid with its (010) face on Si₀.₅Ge₀.₅(001), and its [1 0 1] direction along the semiconductor's [2 1 0]. The semiconductor has r²SCAN's own lattice, and the contact is strained to fit it, by −1.0% both along that direction and across it, with a shear strain of 0.5%. That leaves it under a mean compression of 2.8 GPa, which a relaxed film lacks. That stress raises a dopant's energy inside the contact by about 0.09 eV for each 5 Å³ that it adds, and does the opposite for one that shrinks the crystal. This orientation was picked because it fits a small cell, and needn't be the one in which a real film grows. The SiGe is an ordered stand-in for the random alloy, in which every atom has two Si and two Ge neighbours. The Si₀.₅Ge₀.₅ ends in a plane of 2 Si and 2 Ge, with 1 bond between those atoms. The next plane has 5 Si, and the one over it 5 Ti. The bonds from the semiconductor to the contact, up to 1.2 times the sum of the covalent radii, are 3 Ge–Si of 2.45 to 2.68 Å, 2 Si–Si of 2.37 to 2.39 Å, 2 Si–Ti of 2.64 to 2.83 Å and 2 Ge–Ti of 2.68 to 2.81 Å. The slab has 29 Å of the semiconductor under 17 Å of the contact. The contact's far face is held on the strained crystal's sites, and is bare. Hydrogen closes every bond of the semiconductor's far face. The learned potential PET-MAD searched over where each crystal ends and how the two lie, with single atoms of Ti and Si added or removed, and r²SCAN relaxed 10 of its lowest structures. The lowest of those was taken. Short anneals with that potential then found no lower arrangement of the same atoms, and in r²SCAN another is only 0.16 eV higher. The search may have missed a lower structure, and kept only abrupt ones, so any mixing or further reaction of the two crystals is left out. The structure wasn't compared with a measured one.", "definitions": "The segregation energy is that of the cell with W on the lowest site found at the interface, less that with it on the lowest found in one side's interior, both in place of Ti. It is negative where the dopant prefers the interface, which reaches from about 3.0 Å under the boundary to 4.6 Å over it. The boundary is the height at which Si₀.₅Ge₀.₅, below, meets C49-TiSi₂. The energies in sites count from that lowest site at the interface. Every cell is neutral and has one dopant, so in an interior too the dopants form a sheet. Its carriers can pass to the other side, 1 to 2 nm away, so that reference isn't a bulk crystal's at a set Fermi level. The shift is the doped cell's barrier for electrons less the clean cell's, from the electrostatic potential at the deep atoms of each side, so that it includes any band bending in the first 1 to 2 nm. The barrier for holes changes by as much the other way. A barrier lies between the Fermi level and a band edge of bulk Si₀.₅Ge₀.₅, and is negative where the Fermi level is in that band. W was also tried in place of Ge or Si or as an interstitial, with DFT only where the potential put that near the lowest. Sites that replace different atoms are compared at the chemical potentials that the crystals Si, Ge and TiSi₂ set.", "dopant_density_in_1e14_per_cm2": 1.62, "segregation_energy_eV": {"from the interior of C49-TiSi₂": {"r2SCAN": -0.87, "HSE06": -0.88}}, "electron_barrier_shift_eV": {"r2SCAN": -0.04, "HSE06": -0.06}, "lowest_site_at_the_interface": {"relaxed_in": "r2SCAN", "place": "the second atomic layer of C49-TiSi₂", "sort": "in place of Ti", "height_over_the_boundary_A": 1.8, "neighbours": "9 Si at 2.48 to 2.72 Å and 4 Ti at 3.46 to 3.58 Å", "replaces_atom": 109}, "barriers_eV": {"r2SCAN": {"clean": {"for electrons": 0.39, "for holes": 0.2}, "doped": {"for electrons": 0.35, "for holes": 0.24}}, "HSE06": {"clean": {"for electrons": 0.53, "for holes": 0.4}, "doped": {"for electrons": 0.47, "for holes": 0.46}}}, "at_a_lower_density_in_r2SCAN": {"dopant_density_in_1e14_per_cm2": 0.81, "segregation_energy_eV": {"from the interior of C49-TiSi₂": -0.87}, "electron_barrier_shift_eV": -0.03, "neighbours_at_the_interface": "9 Si at 2.48 to 2.70 Å and 4 Ti at 3.44 to 3.58 Å"}, "over_all_sorts_of_site_in_r2SCAN": {"lowest_sort": {"at the interface": "in place of Ti", "inside Si₀.₅Ge₀.₅": "in place of Si", "inside C49-TiSi₂": "in place of Ti"}, "segregation_energy_eV": {"from the interior of Si₀.₅Ge₀.₅": -4.3, "from the interior of C49-TiSi₂": -0.87}, "electron_barrier_shift_eV": -0.04}, "sites": [{"relaxed_in": "r2SCAN", "place": "the interior of Si₀.₅Ge₀.₅", "sort": "in place of Si", "height_over_the_boundary_A": -14.8, "neighbours": "2 Si at 2.45 Å and 2 Ge at 2.48 Å", "replaces_atom": 47, "moment_muB": {"r2SCAN": 2.0}, "counts_as_the_interface": false, "energy_eV": {"r2SCAN": 4.3}}, {"relaxed_in": "r2SCAN", "place": "the interior of Si₀.₅Ge₀.₅", "sort": "in place of Ge", "height_over_the_boundary_A": -14.8, "neighbours": "2 Si at 2.44 Å and 2 Ge at 2.48 Å", "replaces_atom": 49, "moment_muB": {"r2SCAN": 2.0}, "counts_as_the_interface": false, "energy_eV": {"r2SCAN": 4.35}}, {"relaxed_in": "r2SCAN", "place": "the second atomic layer of C49-TiSi₂", "sort": "in place of Ti", "height_over_the_boundary_A": 1.8, "neighbours": "9 Si at 2.48 to 2.72 Å and 4 Ti at 3.46 to 3.58 Å", "replaces_atom": 109, "counts_as_the_interface": true, "energy_eV": {"r2SCAN": 0.0, "HSE06": 0.0}, "electron_barrier_shift_eV": {"r2SCAN": -0.04, "HSE06": -0.06}}, {"relaxed_in": "r2SCAN", "place": "the second atomic layer of C49-TiSi₂", "sort": "in place of Ti", "height_over_the_boundary_A": 1.8, "neighbours": "8 Si at 2.50 to 2.72 Å, 1 Ge at 2.74 Å and 4 Ti at 3.45 to 3.57 Å", "replaces_atom": 115, "counts_as_the_interface": true, "energy_eV": {"r2SCAN": 0.06, "HSE06": 0.05}, "electron_barrier_shift_eV": {"r2SCAN": -0.06, "HSE06": -0.07}}, {"relaxed_in": "r2SCAN", "place": "the second atomic layer of C49-TiSi₂", "sort": "in place of Ti", "height_over_the_boundary_A": 1.8, "neighbours": "8 Si at 2.54 to 2.61 Å and 4 Ti at 3.49 to 3.54 Å", "replaces_atom": 103, "counts_as_the_interface": true, "energy_eV": {"r2SCAN": 0.11}, "electron_barrier_shift_eV": {"r2SCAN": 0.04}}, {"relaxed_in": "r2SCAN", "place": "the second atomic layer of C49-TiSi₂", "sort": "in place of Ti", "height_over_the_boundary_A": 1.8, "neighbours": "8 Si at 2.52 to 2.63 Å and 4 Ti at 3.48 to 3.54 Å", "replaces_atom": 121, "counts_as_the_interface": true, "energy_eV": {"r2SCAN": 0.1}, "electron_barrier_shift_eV": {"r2SCAN": 0.01}}, {"relaxed_in": "r2SCAN", "place": "the interior of C49-TiSi₂", "sort": "in place of Ti", "height_over_the_boundary_A": 8.5, "neighbours": "10 Si at 2.57 to 2.91 Å and 6 Ti at 3.34 to 3.51 Å", "replaces_atom": 133, "counts_as_the_interface": false, "energy_eV": {"r2SCAN": 0.87, "HSE06": 0.88}}], "change_in_an_electrons_potential_energy": {"about": "In r²SCAN, with the dopant on that lowest site: the median over the other atoms in slices of 4 Å, against the deep atoms of Si₀.₅Ge₀.₅.", "height_over_the_boundary_A": [-29, -26, -22, -18, -13, -10, -6, -2, 2, 7, 10, 14, 17], "eV": [0.0, 0.0, 0.0, 0.0, 0.0, 0.0, 0.0, 0.0, -0.02, 0.04, 0.04, 0.04, 0.04]}, "structures": {"about": "Cartesian positions in Å, both relaxed in r²SCAN. The doped one has the lowest site at the interface, and began from PET-MAD's relaxed structure. Atoms count from 1.", "cell": [[5.5488, 5.5488, 0.0], [-5.5488, 5.5488, 0.0], [0.0, 0.0, 61.5649]], "boundary_z": 37.86, "held_atoms": [1, 2, 3, 5, 17, 18, 19, 21, 33, 34, 35, 36, 37, 38, 39, 40, 141, 143, 144, 149, 151, 152, 157, 159, 160, 165, 167, 168, 173, 175, 176], "clean": ["Si -1.582 3.877 7.877", "Ge 1.146 6.705 7.832", "Si -0.002 8.294 9.186", "Si -1.340 6.912 10.558", "Ge -2.709 5.556 9.133", "Ge -4.159 4.162 10.533", "Si -0.030 11.051 11.935", "Si -1.361 9.669 13.323", "Ge -2.748 8.291 11.929", "Ge 1.350 1.354 13.316", "Si -0.029 2.739 14.712", "Si 4.187 6.904 16.099", "Ge 2.804 5.519 14.704", "Ge 1.355 4.133 16.095", "Si -0.030 5.520 17.485", "Ge -2.745 2.747 17.486", "Si -1.583 9.426 7.876", "Ge 1.146 1.156 7.832", "Si -0.001 2.745 9.186", "Si -1.340 1.363 10.557", "Ge 2.839 5.557 9.132", "Ge 1.390 4.162 10.533", "Si -0.029 5.502 11.935", "Si -1.361 4.120 13.323", "Ge 2.800 8.291 11.928", "Ge 1.351 6.903 13.316", "Si -0.029 8.288 14.711", "Si -1.362 6.904 16.097", "Ge -2.745 5.518 14.704", "Ge 1.355 9.681 16.096", "Si -0.030 11.068 17.487", "Ge -2.745 8.295 17.484", "H -2.648 2.873 7.648", "H -1.130 4.266 6.517", "H 0.110 5.599 7.601", "H 1.552 7.171 6.435", "H -2.649 8.422 7.647", "H -1.129 9.815 6.517", "H -5.438 5.599 7.603", "H 1.552 1.621 6.434", "Si -1.361 4.136 18.875", "Ge 1.353 6.910 18.874", "Si -0.031 8.298 20.265", "Si -1.362 6.913 21.655", "Ge -2.745 5.525 20.263", "Ge 1.354 9.689 21.651", "Si 5.518 5.531 23.037", "Si -1.360 9.697 24.429", "Ge -2.746 8.302 23.046", "Ge 1.349 1.367 24.432", "Si -0.033 2.757 25.822", "Si -1.364 1.373 27.217", "Ge 2.805 5.535 25.821", "Ge 1.354 4.148 27.205", "Si -0.034 5.550 28.578", "Ge -2.742 2.758 28.618", "Si -1.362 9.683 18.875", "Ge 1.354 1.362 18.874", "Si -0.029 2.751 20.263", "Si -1.362 1.365 21.648", "Ge 2.802 5.523 20.263", "Ge 1.354 4.139 21.656", "Si -0.031 5.529 23.046", "Si -1.365 4.140 24.431", "Ge -2.745 2.753 23.038", "Ge 1.356 6.920 24.431", "Si -0.026 8.314 25.817", "Si -1.363 6.923 27.187", "Ge -2.753 5.525 25.819", "Ge 1.352 9.695 27.227", "Si 5.511 5.539 28.615", "Ge -2.743 8.301 28.581", "Si -1.349 4.174 29.978", "Ge 1.338 6.918 29.994", "Si -0.038 8.316 31.386", "Si -1.367 6.929 32.778", "Ge -2.742 5.541 31.379", "Ge 1.355 9.706 32.771", "Si -0.046 0.081 34.066", "Si 4.239 4.278 35.501", "Ge -2.695 8.297 34.242", "Ge 1.319 1.363 35.595", "Si 0.000 2.793 37.016", "Ge 2.780 5.544 36.977", "Si -1.378 9.682 29.986", "Ge 1.362 1.386 29.989", "Si -0.005 2.806 31.364", "Si -1.366 1.388 32.647", "Ge 2.767 5.500 31.374", "Ge 1.348 4.147 32.866", "Si -0.097 5.554 34.225", "Si -1.397 4.051 35.541", "Ge 2.817 8.243 34.088", "Ge 1.342 6.957 35.579", "Si 0.414 8.819 36.805", "Ge -3.251 5.007 36.818", "Ti 1.372 9.676 39.329", "Ti -0.823 8.578 43.480", "Si 1.387 9.680 44.101", "Si -0.865 8.562 38.808", "Si 0.834 8.005 41.447", "Si -0.272 10.240 41.442", "Ti -3.046 7.458 39.523", "Ti 0.282 0.792 43.486", "Si -3.049 7.454 44.080", "Si 0.173 0.846 38.847", "Si -3.610 5.803 41.442", "Si 0.833 2.465 41.477", "Ti -0.785 3.019 39.524", "Ti 2.491 7.469 43.488", "Si -0.835 3.016 44.086", "Si 2.590 7.430 38.870", "Si 4.160 6.902 41.475", "Si -2.504 3.566 41.447", "Ti 3.556 5.240 39.526", "Ti 1.388 4.129 43.513", "Si 3.609 5.245 44.085", "Si 1.386 4.123 38.400", "Si 3.037 3.569 41.476", "Si 1.943 5.793 41.482", "Ti 0.274 6.353 39.535", "Ti -1.952 5.231 43.478", "Si 0.273 6.354 44.080", "Si -1.919 5.229 38.910", "Si -0.261 4.691 41.480", "Si -1.388 6.906 41.473", "Ti -3.608 5.793 46.298", "Si -0.280 10.235 45.687", "Ti 3.052 3.575 46.294", "Si 0.834 2.462 45.677", "Ti -0.277 4.685 46.294", "Si -2.495 3.575 45.687", "Ti 4.161 6.905 46.295", "Si 1.940 5.799 45.677", "Ti 0.832 8.016 46.297", "Si -1.388 6.904 45.679", "Ti -0.278 10.235 50.282", "Si -3.607 5.796 50.946", "Si 1.387 9.679 48.298", "Si 0.278 0.801 48.299", "Ti -3.052 7.461 53.073", "Si 0.277 0.802 52.583", "Si -3.607 5.796 55.065", "Si 0.832 2.467 55.065", "Ti 0.832 2.466 50.280", "Si 3.051 3.576 50.946", "Si -3.052 7.460 48.296", "Si 1.387 4.131 48.296", "Ti 3.606 5.241 53.073", "Si 1.387 4.131 52.585", "Si 3.051 3.577 55.065", "Si 1.942 5.796 55.065", "Ti -2.498 3.576 50.282", "Si -0.278 4.686 50.946", "Si -0.832 3.021 48.296", "Si -1.941 5.240 48.298", "Ti 0.277 6.351 53.073", "Si -1.943 5.241 52.583", "Si -0.278 4.686 55.065", "Si -1.388 6.906 55.065", "Ti 1.942 5.795 50.280", "Si 4.161 6.905 50.946", "Si 3.606 5.241 48.296", "Si 2.496 7.460 48.298", "Ti -0.833 3.022 53.073", "Si 2.496 7.461 52.583", "Si 4.161 6.906 55.065", "Si -2.498 3.576 55.065", "Ti -1.388 6.905 50.281", "Si 0.832 8.015 50.946", "Si 0.277 6.350 48.295", "Si -0.834 8.570 48.298", "Ti 1.387 9.680 53.073", "Si -0.833 8.570 52.583", "Si 0.832 8.016 55.065", "Si -0.278 10.235 55.065"], "doped": ["Si -1.582 3.877 7.909", "Ge 1.146 6.705 7.864", "Si -0.002 8.294 9.218", "Si -1.339 6.909 10.590", "Ge -2.709 5.556 9.165", "Ge -4.158 4.160 10.564", "Si -0.029 11.047 11.966", "Si -1.360 9.664 13.354", "Ge -2.748 8.287 11.960", "Ge 1.352 1.348 13.347", "Si -0.029 2.732 14.743", "Si 4.188 6.895 16.130", "Ge 2.805 5.512 14.735", "Ge 1.357 4.124 16.125", "Si -0.029 5.509 17.515", "Ge -2.745 2.736 17.517", "Si -1.583 9.426 7.909", "Ge 1.146 1.156 7.864", "Si -0.001 2.745 9.218", "Si -1.339 1.361 10.589", "Ge 2.839 5.557 9.165", "Ge 1.391 4.160 10.564", "Si -0.029 5.498 11.966", "Si -1.360 4.115 13.354", "Ge 2.801 8.287 11.960", "Ge 1.352 6.897 13.347", "Si -0.028 8.281 14.742", "Si -1.360 6.895 16.128", "Ge -2.744 5.511 14.735", "Ge 1.357 9.673 16.126", "Si -0.029 11.058 17.517", "Ge -2.744 8.285 17.514", "H -2.648 2.873 7.680", "H -1.130 4.266 6.549", "H 0.110 5.599 7.634", "H 1.552 7.171 6.467", "H -2.649 8.422 7.679", "H -1.129 9.815 6.549", "H -5.438 5.599 7.635", "H 1.552 1.621 6.467", "Si -1.359 4.124 18.905", "Ge 1.354 6.898 18.905", "Si -0.030 8.284 20.295", "Si -1.361 6.898 21.685", "Ge -2.744 5.512 20.293", "Ge 1.356 9.674 21.681", "Si 5.519 5.514 23.067", "Si -1.358 9.679 24.458", "Ge -2.746 8.285 23.076", "Ge 1.351 1.349 24.463", "Si -0.033 2.738 25.853", "Si -1.364 1.352 27.247", "Ge 2.806 5.515 25.849", "Ge 1.357 4.128 27.234", "Si -0.032 5.528 28.607", "Ge -2.745 2.735 28.648", "Si -1.360 9.671 18.905", "Ge 1.356 1.350 18.904", "Si -0.028 2.737 20.293", "Si -1.360 1.350 21.677", "Ge 2.803 5.510 20.293", "Ge 1.355 4.124 21.685", "Si -0.030 5.512 23.075", "Si -1.363 4.121 24.460", "Ge -2.744 2.736 23.067", "Ge 1.358 6.902 24.459", "Si -0.025 8.294 25.844", "Si -1.360 6.902 27.214", "Ge -2.752 5.505 25.848", "Ge 1.353 9.673 27.255", "Si 5.512 5.516 28.642", "Ge -2.740 8.278 28.607", "Si -1.348 4.151 30.003", "Ge 1.336 6.894 30.029", "Si -0.041 8.295 31.424", "Si -1.377 6.905 32.815", "Ge -2.739 5.518 31.404", "Ge 1.366 9.684 32.800", "Si -0.039 0.056 34.096", "Si 4.246 4.244 35.513", "Ge -2.715 8.270 34.284", "Ge 1.303 1.336 35.661", "Si 0.004 2.837 37.076", "Ge 2.833 5.557 36.998", "Si -1.374 9.656 30.013", "Ge 1.365 1.362 30.014", "Si -0.005 2.780 31.387", "Si -1.360 1.354 32.670", "Ge 2.769 5.469 31.400", "Ge 1.346 4.118 32.888", "Si -0.094 5.525 34.245", "Si -1.401 4.021 35.546", "Ge 2.821 8.203 34.104", "Ge 1.348 6.921 35.600", "Si 0.413 8.780 36.823", "Ge -3.235 4.968 36.819", "Ti 1.368 9.688 39.369", "Ti -0.824 8.582 43.481", "Si 1.387 9.684 44.106", "Si -0.874 8.575 38.804", "Si 0.831 8.010 41.444", "Si -0.272 10.244 41.451", "Ti -3.062 7.458 39.535", "Ti 0.282 0.799 43.485", "Si -3.047 7.462 44.087", "Si 0.191 0.848 38.846", "Si -3.610 5.799 41.456", "Si 0.853 2.469 41.511", "W -0.795 2.997 39.611", "Ti 2.493 7.471 43.484", "Si -0.832 3.023 44.084", "Si 2.594 7.463 38.869", "Si 4.156 6.890 41.520", "Si -2.513 3.574 41.474", "Ti 3.555 5.259 39.533", "Ti 1.389 4.140 43.508", "Si 3.609 5.247 44.097", "Si 1.400 4.118 38.454", "Si 3.042 3.573 41.481", "Si 1.940 5.799 41.484", "Ti 0.278 6.365 39.532", "Ti -1.948 5.236 43.480", "Si 0.276 6.361 44.088", "Si -1.889 5.202 38.851", "Si -0.265 4.704 41.493", "Si -1.392 6.908 41.470", "Ti -3.607 5.797 46.298", "Si -0.280 10.236 45.695", "Ti 3.052 3.581 46.295", "Si 0.834 2.467 45.681", "Ti -0.276 4.688 46.295", "Si -2.492 3.580 45.687", "Ti 4.163 6.909 46.297", "Si 1.941 5.803 45.683", "Ti 0.835 8.019 46.297", "Si -1.386 6.909 45.683", "Ti -0.278 10.237 50.282", "Si -3.606 5.797 50.947", "Si 1.388 9.682 48.299", "Si 0.278 0.804 48.303", "Ti -3.052 7.461 53.073", "Si 0.277 0.802 52.584", "Si -3.607 5.796 55.065", "Si 0.832 2.467 55.065", "Ti 0.832 2.468 50.281", "Si 3.052 3.578 50.947", "Si -3.052 7.463 48.297", "Si 1.388 4.134 48.300", "Ti 3.606 5.241 53.073", "Si 1.387 4.132 52.585", "Si 3.051 3.577 55.065", "Si 1.942 5.796 55.065", "Ti -2.497 3.578 50.281", "Si -0.278 4.687 50.947", "Si -0.832 3.023 48.298", "Si -1.941 5.242 48.302", "Ti 0.277 6.351 53.073", "Si -1.942 5.242 52.586", "Si -0.278 4.686 55.065", "Si -1.388 6.906 55.065", "Ti 1.942 5.797 50.281", "Si 4.161 6.907 50.947", "Si 3.607 5.244 48.297", "Si 2.496 7.463 48.303", "Ti -0.833 3.022 53.073", "Si 2.497 7.460 52.584", "Si 4.161 6.906 55.065", "Si -2.498 3.576 55.065", "Ti -1.386 6.907 50.281", "Si 0.832 8.017 50.947", "Si 0.277 6.353 48.297", "Si -0.833 8.573 48.302", "Ti 1.387 9.680 53.073", "Si -0.832 8.571 52.585", "Si 0.832 8.016 55.065", "Si -0.278 10.235 55.065"]}, "run_times": ["r²SCAN relaxation in our DFT code, 12 runs (176 to 177 atoms): 292 to 532 s each on 16 vCPUs (AMD EPYC).", "search of the dopant's sites with the learned potential PET-MAD (176 atoms): 920 s on 16 vCPUs (AMD EPYC).", "r²SCAN single point in our DFT code, 19 runs (2 to 176 atoms): 5 to 610 s each on 16 vCPUs (AMD EPYC).", "r²SCAN relaxation in our DFT code, 6 runs (176 to 352 atoms): 294 to 617 s each on 32 vCPUs (AMD EPYC).", "r²SCAN single point in our DFT code, 5 runs (176 to 352 atoms): 255 to 802 s each on 32 vCPUs (AMD EPYC).", "HSE06 single point in our DFT code, 4 runs (176 atoms): 337 to 542 s each on 60 vCPUs (AMD EPYC, Intel Xeon).", "HSE06 single point in our DFT code, 4 runs (176 atoms): 143 to 234 s each on 32 vCPUs (AMD EPYC).", "r²SCAN band edges of a bulk crystal in our DFT code, 2 runs (4 atoms): 8 to 9 s each on 16 vCPUs (AMD EPYC).", "HSE06 band edges of a bulk crystal in our DFT code (4 atoms): 20 s on 16 vCPUs (AMD EPYC)."]}